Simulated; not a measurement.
{"series": "infrared bands: on several surfaces: first HfCl₄ dissociates at its bond to Cl; and in this step the fragment gives Cl to the face", "what_changes": "the surface", "about": "These values are gathered from the members' own records, and the series may have further members that aren't given here. A pair of members is compared in the methods that have both. The methods disagree on it if two put it in opposite orders, each by more than any stated margin, and it's otherwise too close to tell if one is within that margin. Signs are counted likewise. A percentage is null where the mean size is within the margin. Agreement between methods doesn't show that they're right.", "quantities": [{"quantity": "the harmonic wavenumber of the highest heavy-atom stretch of Hal on M, after the step, in cm⁻¹", "methods_and_checks": [{"for": ["bare Si(100), with buckled dimers (p(2×2))"], "about": "Plane-wave PAW DFT on slabs in VASP 6.6.1, with each method's force constants at its own minimum, for the atoms around the named group alone. In the quantity's name, M stands for an added group's central atom, A for one of the face's own atoms other than C, N, O or a chalcogen, and Hal for a halogen. A mean is over r²SCAN+rVV10's modes of that motion, by our code's assignment, whatever their phase or intensity, so neither it nor a highest mode need be where a member's band peaks. The other methods' modes are matched to those. Anharmonicity, which these values lack, lowers a stretch of H by about 4%, or more if it's hydrogen-bonded. Against 31 measured bands of groups on semiconductors, r²SCAN+rVV10's wavenumbers (with anharmonicity for stretches of H, and otherwise harmonic) are a median 0.6% off, or 12 cm⁻¹, with 12 too high. 30 are within 6%, and the worst is 7% off. Of 23 differences of 20 cm⁻¹ or more between like bands, 23 have the right sign, and their median error is 30%. That passed our marks, which were a median of 2.5%, nine in ten within 6%, four signs in five, and differences to 50%."}, {"for": ["bare monoclinic HfO₂(-111)"], "about": "Plane-wave PAW DFT on slabs in VASP 6.6.1, with each method's force constants at its own minimum, for the atoms around the named group alone. In the quantity's name, M stands for an added group's central atom, A for one of the face's own atoms other than C, N, O or a chalcogen, and Hal for a halogen. A mean is over r²SCAN+rVV10's modes of that motion, by our code's assignment, whatever their phase or intensity, so neither it nor a highest mode need be where a member's band peaks. The other methods' modes are matched to those. Anharmonicity, which these values lack, lowers a stretch of H by about 4%, or more if it's hydrogen-bonded. Against 27 measured bands of groups on oxides and nitrides, mostly as powders or films, r²SCAN+rVV10's wavenumbers (with anharmonicity for stretches of H, and otherwise harmonic) are a median 1.5% off, or 27 cm⁻¹, with 11 too high. 25 are within 6%, and the worst is 9% off. Of 24 differences of 20 cm⁻¹ or more between like bands, 19 have the right sign, and their median error is 60%. 2 more measured bands couldn't be matched with a calculated one. 1 hadn't finished, and couldn't turn the verdict. That missed our marks, which were a median of 2.5%, nine in ten within 6%, four signs in five, and differences to 50%."}], "members": [{"member": "bare Si(100), with buckled dimers (p(2×2))", "note": "Here it's the highest heavy-atom stretch of Cl on Hf.", "r²SCAN+rVV10": 396.0, "rev-vdW-DF2": 389.0, "PBEsol": 395.0}, {"member": "bare monoclinic HfO₂(-111)", "note": "Here it's the highest heavy-atom stretch of Cl on Hf. Its own record lists a doubt.", "r²SCAN+rVV10": 390.0, "rev-vdW-DF2": 379.0, "PBEsol": 383.0}], "agreement": {"margin": 10.0, "all methods": {"on_each_member's_sign": {"agree": 2, "disagree": 0}, "on_each_pair's_order": {"agree": 0, "disagree": 0, "too_close_to_tell": 1}}, "rev-vdW-DF2 against r²SCAN+rVV10": {"on_each_member's_sign": {"agree": 2, "disagree": 0}, "on_each_pair's_order": {"agree": 0, "disagree": 0, "too_close_to_tell": 1}, "mean_difference": -9.0, "mean_absolute_difference_as_percent_of_the_mean_size": 2.3, "mean_absolute_difference_in_changes_between_members_as_percent_of_their_mean_size": null}, "PBEsol against r²SCAN+rVV10": {"on_each_member's_sign": {"agree": 2, "disagree": 0}, "on_each_pair's_order": {"agree": 0, "disagree": 0, "too_close_to_tell": 1}, "mean_difference": -4.0, "mean_absolute_difference_as_percent_of_the_mean_size": 1.0, "mean_absolute_difference_in_changes_between_members_as_percent_of_their_mean_size": null}}}, {"quantity": "the harmonic wavenumber of the highest heavy-atom stretch of O on A and M, after the step, in cm⁻¹", "methods_and_checks": ["Plane-wave PAW DFT on slabs in VASP 6.6.1, with each method's force constants at its own minimum, for the atoms around the named group alone. In the quantity's name, M stands for an added group's central atom, A for one of the face's own atoms other than C, N, O or a chalcogen, and Hal for a halogen. A mean is over r²SCAN+rVV10's modes of that motion, by our code's assignment, whatever their phase or intensity, so neither it nor a highest mode need be where a member's band peaks. The other methods' modes are matched to those. Anharmonicity, which these values lack, lowers a stretch of H by about 4%, or more if it's hydrogen-bonded. Against 27 measured bands of groups on oxides and nitrides, mostly as powders or films, r²SCAN+rVV10's wavenumbers (with anharmonicity for stretches of H, and otherwise harmonic) are a median 1.5% off, or 27 cm⁻¹, with 11 too high. 25 are within 6%, and the worst is 9% off. Of 24 differences of 20 cm⁻¹ or more between like bands, 19 have the right sign, and their median error is 60%. 2 more measured bands couldn't be matched with a calculated one. 1 hadn't finished, and couldn't turn the verdict. That missed our marks, which were a median of 2.5%, nine in ten within 6%, four signs in five, and differences to 50%."], "members": [{"member": "bare monoclinic HfO₂(-111)", "note": "Here it's the highest heavy-atom stretch of O on two Hf. Its own record lists a doubt.", "r²SCAN+rVV10": 768.0, "rev-vdW-DF2": 746.0, "PBEsol": 755.0}, {"member": "bare α-Al₂O₃(0001)", "note": "Here it's the highest heavy-atom stretch of O on Al and Hf. Its own record lists a doubt.", "r²SCAN+rVV10": 818.0, "rev-vdW-DF2": 792.0, "PBEsol": 797.0}], "agreement": {"margin": 10.0, "all methods": {"on_each_member's_sign": {"agree": 2, "disagree": 0}, "on_each_pair's_order": {"agree": 1, "disagree": 0}}, "rev-vdW-DF2 against r²SCAN+rVV10": {"on_each_member's_sign": {"agree": 2, "disagree": 0}, "on_each_pair's_order": {"agree": 1, "disagree": 0}, "mean_difference": -24.0, "mean_absolute_difference_as_percent_of_the_mean_size": 3.0, "mean_absolute_difference_in_changes_between_members_as_percent_of_their_mean_size": 8.0}, "PBEsol against r²SCAN+rVV10": {"on_each_member's_sign": {"agree": 2, "disagree": 0}, "on_each_pair's_order": {"agree": 1, "disagree": 0}, "mean_difference": -17.0, "mean_absolute_difference_as_percent_of_the_mean_size": 2.1, "mean_absolute_difference_in_changes_between_members_as_percent_of_their_mean_size": 16.0}}}]}